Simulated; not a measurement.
{"formula": "YTiCo2", "space_group": "P4/mmm", "property": "relaxed structure and formation energy", "method": {"name": "r²SCAN", "program": "dft", "known_error": "On magnetic metals in our tests, it missed measured formation enthalpies by 0.08 eV per atom and volumes by 2% on average. Its competing phases and elements may have used any of our builds. Put on one zero, their energies agreed within 0.13 meV per atom in nine of ten, but about one magnetic run in fifty ended in another state."}, "notes": ["A learned potential took the relaxation's first steps, and DFT finished it. No distortion of lower symmetry was looked for, except any that an order of spins or orbitals brings, so the crystal may be unstable against one.", "The hull is built from a list of measured and predicted phases of these elements, in the same method. Most of those were relaxed by a learned potential and then loosely by DFT, which in a few left the potential's cell as it was.", "In our tests the cohesive energies of 22 transition metals missed by 0.4 eV per atom on average, and a compound carries its elements' errors in proportion.", "The states at the Fermi level are averaged over about 0.1 eV.", "The formation energy is relative to hcp Y (ferromagnetic in r²SCAN, unlike the real metal; the moments lower that metal by about 40 meV per Y atom), ω-Ti (lower in r²SCAN than its usual form) and ferromagnetic fcc Co (lower in r²SCAN than its usual form).", "Our list of phases has no other structure of this formula, so none was compared.", "r²SCAN puts the magnetic metals Cr, Fe and Co too low in energy beside many of their compounds, so one that has been made can seem unstable, most of all where that element is among its competing phases. In our tests, the formation energies of CoSb, Co₂P, Zr₂Co, HfCo₂, FeGe, FeSi and Cr₃Si lay about 0.1 to 0.2 eV per atom above measured ones, but those of Pt's alloys with Cr or Fe (CrPt₃, FePt, FePt₃ and Fe₃Pt) lay about as far below.", "r²SCAN can give a metal moments that are too large, or that the real one lacks, and can choose the wrong order."], "structure": {"cell": {"a": 3.119, "c": 6.6}, "sites": [["Y", "1a", 0, 0, 0], ["Ti", "1b", 0, 0, 0.5], ["Co", "2h", 0.5, 0.5, 0.2959]], "relaxed_in": "r²SCAN", "before_relaxation": {"source": "a calculated one from the Alexandria database", "space_group": "P4/mmm", "cell": {"a": 3.094, "c": 6.612}, "sites": [["Y", "1a", 0, 0, 0], ["Ti", "1b", 0, 0, 0.5], ["Co", "2h", 0.5, 0.5, 0.296]]}}, "values": {"formation_energy_eV_per_atom": -0.198, "energy_above_hull_meV_per_atom": 64, "cohesive_energy_eV_per_atom": 4.76, "band_gap_eV": 0.0, "states_at_fermi_level_per_eV_per_atom": 0.46, "unenhanced_sommerfeld_coefficient_mJ_per_K2_per_mol_of_atoms": 1.08, "density_g_per_cm3": 6.58, "volume_Å3_per_atom": 16.06, "magnetic_order": "antiferromagnetic", "kind_of_order_is_decided_in_this_method": true, "net_moment_μB_per_formula_unit": 0.0, "dimensions_of_bonding": 3, "is_polar": false, "nearest_neighbours_Å": {"Ti–Co": 2.58, "Y–Co": 2.95}, "neighbours": {"Y": "8 Co at 2.95 Å, 4 Y at 3.12 Å and 2 Ti at 3.30 Å", "Ti": "8 Co at 2.58 Å, 4 Ti at 3.12 Å and 2 Y at 3.30 Å", "Co": "4 Ti at 2.58 Å, 5 Co (1 at 2.69 and 4 at 3.12 Å) and 4 Y at 2.95 Å"}, "lowest_mixture_of_other_formulas": [{"formula": "TiCo", "space_group": "Pm-3m", "share_of_atoms": 0.5, "formation_energy_eV_per_atom": -0.408, "structure_is_from": "the Materials Project"}, {"formula": "YCo", "space_group": "R-3m", "share_of_atoms": 0.5, "formation_energy_eV_per_atom": -0.116, "structure_is_from": "the Materials Project"}], "energy_above_that_mixture_meV_per_atom": 64}, "run_times": {"relaxation_and_ground_state": ["The learned potential PET-OMat, first guess at the structure, which DFT may not use (4 atoms): 13 s on 4 vCPUs (AMD EPYC).", "r²SCAN single point (4 atoms, 144 k-points, spin-polarised): 15 s on 4 vCPUs (Intel Xeon).", "r²SCAN relaxation (4 atoms, 576 k-points, spin-polarised, 6 steps): 33 s on 4 vCPUs (Intel Xeon).", "r²SCAN relaxation, 5 runs (spin-polarised): from 8 s (8 atoms, 288 k-points, 5 steps) to 71 s (8 atoms, 1,734 k-points, 4 steps) on 16 vCPUs, summing to 2.2 min.", "r²SCAN single point, 14 runs (light settings): from 7 s (4 atoms, 800 k-points, spin-polarised) to 57 s (8 atoms, 400 k-points, spin-polarised) on 4 vCPUs, summing to 4.9 min.", "r²SCAN single point, 3 runs (8 atoms, spin-polarised): from 8 s (384 k-points, light settings) to 25 s (1,734 k-points) on 16 vCPUs (Intel Xeon), summing to 54 s.", "r²SCAN single point with band energies (8 atoms, 1,734 k-points, bands at 198 k-points, spin-polarised): 19 s on 16 vCPUs (AMD EPYC).", "Together these used 78 vCPU-minutes."]}}